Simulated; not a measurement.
{"formula": "CrZn12", "space_group": "I4/mmm", "property": "Bader charges", "method": {"name": "r²SCAN, with Bader's analysis of the density", "program": "our DFT code", "known_error": "In our tests on over 100 crystals, our DFT code's and VASP's mean charges of an element differed by 0.01 e in the median, and by about 0.3 e at most, in perchlorates, where our DFT code's match a calculation with all the electrons."}, "notes": ["Sites are numbered by element in the order of the structure's list, and are given only where an element's atoms differ by 0.05 e or more.", "A Bader charge is not an oxidation state: in a salt it's usually smaller, and in an alloy it also counts how the atoms share the space.", "Our own script averages the atoms' charges, and gives any maximum of the density on a bond between two like atoms of a non-metal or metalloid to those atoms.", "Electrons between the atoms, as in an electride, count as an atom's unless the density has a maximum there.", "The remaining notes are on the crystal's structure and ground state.", "r²SCAN puts the magnetic metals Cr, Fe and Co too low in energy beside many of their compounds, so one that has been made can seem unstable, most of all where that element is among its competing phases.", "r²SCAN can give a metal moments that are too large, or that the real one lacks, and can choose the wrong order."], "values": {"mean_charges_e": {"Cr": 0.75, "Zn": -0.06}, "charges_of_unlike_sites_e": {"Zn1": -0.09, "Zn2": -0.02, "Zn3": -0.08}, "mean_basin_volumes_Å3": {"Cr": 15.3, "Zn": 14.5}}, "structure": {"cell": {"a": 8.636, "c": 5.065}, "sites": [["Cr", "2a", 0, 0, 0], ["Zn", "8f", 0.25, 0.25, 0.25], ["Zn", "8i", 0.349, 0, 0], ["Zn", "8j", 0.2859, 0.5, 0]], "relaxed_in": "r²SCAN", "starting_structure": "a guess, made by putting other elements into another crystal's structure, and relaxing or resizing it with learned potentials"}, "ground_state": {"method": "r²SCAN", "program": "our DFT code", "energy_above_hull_meV_per_atom": 64, "magnetic_order": "ferromagnetic"}, "run_times": {"this_property": ["Our DFT code, r²SCAN single point with Bader charges (13 atoms, 640 k-points, spin-polarised): 27 s on 16 vCPUs (AMD EPYC)."]}}